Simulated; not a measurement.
{"formula": "LaTaN2S", "space_group": "P4mm", "property": "electric field gradients and quadrupole couplings", "method": {"name": "r²SCAN", "program": "dft", "known_error": "In our tests on 74 crystals, 83 quadrupole couplings of various elements lay typically 10% from the measured ones, and within 25% four times in five, though small ones can be far off."}, "notes": ["The gradients are for atoms at rest. Vzz is the tensor's principal value of largest size. A coupling is the size of eQVzz/h, for the isotope's tabulated quadrupole moment Q (Stone, IAEA, INDC(NDS)-0833, 2021).", "Spin–orbit coupling is left out, which can move the gradients at and beside Ta. In our tests it moved some heavy elements' by next to nothing, and Bi's in Bi₂Se₃ by over half."], "values": {"sites": {"La": {"Vzz_1e21_V_per_m2": 4.39, "asymmetry": 0.0, "isotope": "139La", "quadrupole_coupling_size_MHz": 21.9, "highest_NQR_line_MHz": 4.69}, "Ta": {"Vzz_1e21_V_per_m2": 39.2, "asymmetry": 0.0, "isotope": "181Ta", "quadrupole_coupling_size_MHz": 3004, "highest_NQR_line_MHz": 644}, "N": {"Vzz_1e21_V_per_m2": -1.97, "asymmetry": 0.19, "Vzz_axis": "at right angles to c", "isotope": "14N", "quadrupole_coupling_size_MHz": 0.973, "highest_NQR_line_MHz": 0.775}, "S": {"Vzz_1e21_V_per_m2": 4.55, "asymmetry": 0.0, "isotope": "33S", "quadrupole_coupling_size_MHz": 7.63, "highest_NQR_line_MHz": 3.82}}}, "structure": {"cell": {"a": 3.935, "c": 5.813}, "sites": [["La", "1a", 0, 0, 0], ["Ta", "1b", 0.5, 0.5, 0.3457], ["N", "2c", 0.5, 0, 0.2474], ["S", "1b", 0.5, 0.5, 0.7517]], "relaxed_in": "r²SCAN", "starting_structure": "a calculated one from the Alexandria database"}, "ground_state": {"method": "r²SCAN", "program": "dft", "energy_above_hull_meV_per_atom": 124, "magnetic_order": "none"}, "notes_on_the_results": {"notes": ["By Löwdin's projections, N's p orbital along the axis of Vzz holds 1.41 electrons, and the two across it 1.39 each on average. These counts move charge from anions to cations, so they compare only between sites with like neighbours, and to about 0.03 electron. In our tests an imbalance of under 0.2 electron followed the gradient poorly.", "The remaining notes are on the crystal's structure and ground state.", "At its size, the gap in r²SCAN is typically 20 to 40% too narrow, by our tests, and can be under half the real one."]}, "run_times": {"this_property": ["r²SCAN single point with electric field gradients (5 atoms, 392 k-points): 7 s on 4 vCPUs (AMD EPYC).", "r²SCAN single point (5 atoms, 392 k-points): 9 s on 4 vCPUs (AMD EPYC).", "Together these used 64 vCPU-seconds."]}}